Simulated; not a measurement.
{"formula": "CrSiPO", "space_group": "P4/nmm", "property": "altermagnetism and spin splitting", "method": {"name": "r²SCAN", "program": "dft", "known_error": "Its classing of a given order agreed with a second analysis for all 137 antiferromagnets in our tests, so it is as sure as the calculated order and structure."}, "notes": ["These values belong to the calculated collinear order, which may well not be the real one, and another order would have others.", "The remaining notes are on the crystal's structure and ground state.", "r²SCAN can give a metal moments that are too large, or that the real one lacks, and can choose the wrong order."], "caution": "The crystal's structure or ground state is in some doubt; see the notes after the results.", "values": {"is_altermagnet": false, "largest_spin_moment_within_a_sphere_μB": 2.86}, "structure": {"origin_choice": 2, "cell": {"a": 4.035, "c": 8.007}, "sites": [["Cr", "2c", 0.25, 0.25, 0.5315], ["Si", "2a", 0.75, 0.25, 0], ["P", "2c", 0.25, 0.25, 0.8555], ["O", "2b", 0.75, 0.25, 0.5]], "relaxed_in": "r²SCAN", "starting_structure": "a calculated one from the Open Quantum Materials Database"}, "ground_state": {"method": "r²SCAN", "program": "dft", "energy_above_hull_meV_per_atom": 685, "magnetic_order": "antiferromagnetic"}, "notes_on_the_results": {"notes": ["In the calculated order, spins are opposed in 3/4 of the Cr–Cr pairs at 2.90 Å and in half at 4.04 Å. The real crystal's pattern can be another.", "It isn't an altermagnet, since a translation takes one spin's atoms to the other's, which makes the two spins' bands the same at every k-point. None of the orders that were searched is one.", "The remaining notes are on the crystal's structure and ground state.", "The crystal's relaxation moved far from the starting structure.", "Another structure of this formula, one from OQMD in space group Pmc2_1, lies 292 meV per atom below the crystal.", "In its magnetic order, a distortion strains the crystal by up to 0.4%, which is averaged out in the structure that is given."]}}